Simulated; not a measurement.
{"formula": "ZrTiMn4", "space_group": "C2/m", "property": "electric field gradients and quadrupole couplings", "method": {"name": "r²SCAN", "program": "dft", "known_error": "In our tests on 74 crystals, none a known magnet or with a U, 83 quadrupole couplings lay typically 10% from the measured ones, but small ones can be far off, and in four salts with nearly degenerate d orbitals Fe's Mössbauer splittings were mostly 1.6 to 3 times too large."}, "notes": ["The gradients are for atoms at rest. Vzz is the tensor's principal value of largest size. A coupling is the size of eQVzz/h, for the isotope's tabulated quadrupole moment Q (Stone, IAEA, INDC(NDS)-0833, 2021). A site's number counts its element's sites in the structure's order.", "The gradients are those of the magnetic state, whose order, uneven filling of the orbitals or slight distortion can give a site a gradient or an asymmetry that the structure's symmetry forbids. Where it makes a site's atoms differ, the largest is given. An NQR line leaves out the hyperfine field of that order, which would split it.", "The remaining notes are on the crystal's structure and ground state.", "A non-collinear magnetic order, of which none was calculated, may be lower.", "r²SCAN can give a metal moments that are too large, or that the real one lacks, and can choose the wrong order.", "r²SCAN's large moments on Mn made several metals' volumes over 5% too large in our tests."], "caution": "Some of these results are doubtful; see the notes after them.", "structure": {"cell": {"a": 8.752, "b": 5.193, "c": 8.153, "beta": 90.05}, "sites": [["Zr", "4i", 0.3415, 0, 0.076], ["Ti", "4i", 0.3452, 0, 0.437], ["Mn", "2a", 0, 0, 0], ["Mn", "2c", 0, 0, 0.5], ["Mn", "4i", 0.1728, 0, 0.7419], ["Mn", "8j", 0.0884, 0.2535, 0.2586]], "relaxed_in": "r²SCAN", "starting_structure": "a calculated one from the Materials Project"}, "values": {"sites": {"Zr": {"Vzz_1e21_V_per_m2": -2.53, "asymmetry": 0.36, "isotope": "91Zr", "quadrupole_coupling_size_MHz": 10.7, "highest_NQR_line_MHz": 3.15}, "Ti": {"Vzz_1e21_V_per_m2": -1.18, "asymmetry": 0.71, "isotope": "49Ti", "quadrupole_coupling_size_MHz": 7.04, "highest_NQR_line_MHz": 1.43}, "Mn1": {"Vzz_1e21_V_per_m2": -2.58, "asymmetry": 0.43, "Vzz_axis": "along c", "isotope": "55Mn", "quadrupole_coupling_size_MHz": 20.6, "highest_NQR_line_MHz": 5.98}, "Mn2": {"Vzz_1e21_V_per_m2": -2.09, "asymmetry": 0.09, "Vzz_axis": "at 33° to its shortest bond (to Mn)", "isotope": "55Mn", "quadrupole_coupling_size_MHz": 16.7, "highest_NQR_line_MHz": 5.0}, "Mn3": {"Vzz_1e21_V_per_m2": -0.87, "asymmetry": 0.34, "Vzz_axis": "along a", "isotope": "55Mn", "quadrupole_coupling_size_MHz": 6.94, "highest_NQR_line_MHz": 2.04}, "Mn4": {"Vzz_1e21_V_per_m2": -0.91, "asymmetry": 0.53, "Vzz_axis": "along b (towards a neighbouring Mn)", "isotope": "55Mn", "quadrupole_coupling_size_MHz": 7.24, "highest_NQR_line_MHz": 2.07}}}, "ground_state": {"method": "r²SCAN", "program": "dft", "energy_above_hull_meV_per_atom": 9, "magnetic_order": "antiferromagnetic"}, "notes_on_the_results": {"notes": ["By Löwdin's projections, Mn1's d orbitals hold 5.60 electrons, and dxy + dx²−y² − (dxz + dyz)/2 − dz² is 0.00, with z along the axis of Vzz; Mn2's d orbitals hold 5.70 electrons, and dxy + dx²−y² − (dxz + dyz)/2 − dz² is −0.02, with z along the axis of Vzz; Mn4's d orbitals hold 5.71 electrons, and dxy + dx²−y² − (dxz + dyz)/2 − dz² is −0.05, with z along the axis of Vzz. These counts move charge from anions to cations, so they compare only between sites with like neighbours, and to about 0.03 electron. A positive imbalance makes Vzz more positive, but uneven p orbitals, which aren't counted, often outweigh it.", "At Zr and Ti, a coarser mesh of k-points may change the gradient by up to a quarter, or by 0.04 × 10²¹ V/m² where it is small.", "The remaining notes are on the crystal's structure and ground state.", "The crystal's relaxation began in space group P-3m1 with 12 atoms in the primitive cell, and didn't keep that symmetry.", "Against the structure on which the magnetic orders were first compared, the lowest one's relaxation strains the crystal by up to 2.7% and shifts atoms by up to 0.13 Å."]}, "run_times": {"this_property": ["r²SCAN single point with electric field gradients, 2 runs (24 atoms, spin-polarised): 76 s (240 k-points) and 2.6 min (480 k-points) on 16 vCPUs (AMD EPYC).", "r²SCAN single point (24 atoms, 240 k-points, spin-polarised): 1.7 min on 16 vCPUs (AMD EPYC).", "Together these used 89 vCPU-minutes."]}}